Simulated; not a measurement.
{"formula": "Y3NiAl3Si2", "space_group": "P-62m", "property": "optical response and colour of a metal", "method": {"name": "r²SCAN", "program": "dft", "known_error": "In our tests on 21 metals, its reflectance near 633 nm missed the measured one by 4 percentage points in the median, but by 19 to 28 in copper, TiN and AuAl₂, and in an earlier test by 38 in VN."}, "notes": ["The spectrum is that of independent particles, without local fields or spin–orbit coupling. The free electrons' damping isn't calculated, but taken as 0.1 eV. The transitions between bands are smeared by 0.1 eV, and their lifetimes, which would smooth peaks and dips, are left out.", "A reflectance is a flat surface's at normal incidence, and the colour is that of its mirror reflection in daylight. They and ε are means over polarisations. The film is free-standing and has that mean ε, and the sunlight is AM1.5G. The sphere is far smaller than the wavelength, and a value for a range is a mean over photon energy. The dip is the lowest clear local minimum from 390 to 750 nm, and its place is only rough.", "The lowest plasmon is taken as the first energy at which ε₁ rises through zero with an ε₂ under 2, or under 5 if that zero is sharp. The strongest peak of energy loss can lie far higher. Over 8 eV ε₁ often grazes zero, so the plasmon can be many eV wide, and another zero could have counted. Its energy hasn't been tested against measurement."], "values": {"unscreened_plasma_energy_of_free_electrons_eV": 3.21, "least_unscreened_plasma_energy_over_polarisations_eV": 2.72, "polarisation_of_plasmon_and_onset": "across c", "lowest_plasmon_eV": 15.25, "interband_onset_eV": null, "reflectance_percent": {"450 nm": 49, "550 nm": 50, "633 nm": 49, "650 nm": 50}, "permittivity_at_633_nm": {"ε1": 6.5, "ε2": 18}, "dip_in_reflectance": {"wavelength_nm": 580, "reflectance_percent": 48}, "interband_ε2": {"0.5 eV": 28, "0.75 eV": 9.6, "1 eV": 15, "1.25 eV": 19, "1.5 eV": 25, "2 eV": 18, "3 eV": 18, "5 eV": 8.3}, "colour_CIELAB": {"L*": 76, "a*": -2, "b*": 0, "C*": 2}, "sunlight_absorbed_by_an_opaque_piece_percent": 49, "daylight_through_a_10_nm_film_percent": 21, "width_of_hyperbolic_range_eV": 0.06, "absorption_of_a_small_sphere_in_water_um2_per_um3": {"400 to 700 nm": 11, "700 to 1350 nm": 4.3}, "mean_interband_ε2_from_800_to_2500_nm": 17}, "structure": {"cell": {"a": 6.848, "c": 4.17}, "sites": [["Y", "3f", 0.4066, 0, 0], ["Ni", "1a", 0, 0, 0], ["Al", "3g", 0.7685, 0, 0.5], ["Si", "2d", "1/3", "2/3", 0.5]], "relaxed_in": "r²SCAN", "starting_structure": "a calculated one from the Open Quantum Materials Database"}, "ground_state": {"method": "r²SCAN", "program": "dft", "energy_above_hull_meV_per_atom": 0, "magnetic_order": "none"}, "notes_on_the_results": {"notes": ["The free electrons' plasma energy is 3.21 eV (3.4 across c and 2.7 along c). The plasmon is given for light polarised across c, where the crystal conducts best. That polarisation's ε₁ first rises through zero at 0.86 eV, but with an ε₂ of 13 that is too damped to count as a plasmon. The lowest zero that is sharp, or has little loss, is the plasmon at 15.25 eV.", "Up to 8 eV, the mean ε₂ of the transitions between bands has a local peak of 25 at 1.6 eV. For light polarised across c, the ε₂ of the transitions between bands is already over 1 at 0.3 eV, the lowest energy that is looked at, so no onset is given. A clear window, in which it stays under 1 just above the plasmon, is looked for only where the plasmon lies under 5 eV.", "At 633 nm, by axis, ε is 10 + 19i across c and −0.96 + 18i along c. Depending on the polarisation, it reflects 48% across c and 53% along c, a contrast of 5 points.", "The absorption of a small sphere of it in water has no strong, clear peak between 0.5 and 5 eV, but rises to 63 μm² per μm³ by 5 eV. The sphere's plasmon needs ε₁ near −3.5 and a small ε₂.", "From 0.65 eV to 0.71 eV the crystal is hyperbolic: ε₁ is negative for one polarisation and positive for another, and in both larger in size than ε₂. The loss matters least at 0.66 eV, where ε is −24 + 19i across c and 8.5 + 6.7i along c. Its lower end is set by the positive ε₁, and just beyond it ε is 6.3 + 6.9i along c. Its upper end is set by the negative ε₁, and just beyond it ε is −15 + 15i across c."]}, "run_times": {"this_property": ["r²SCAN single point with independent-particle optics (9 atoms, 539 k-points, 70 empty bands, k·p interpolation between the k-points): 7.9 min on 4 vCPUs (AMD EPYC)."]}}